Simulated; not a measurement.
{"step": "SiH3CH2CHCH2* → SiH2CH2CHCH2* + H*", "face": "PtSi(011)", "about": "Part of a network of reactions for the thermal atomic layer deposition of PtSi on itself. The slab was cut from the crystal at rev-vdW-DF2's lattice (a = 5.657, b = 3.626, c = 5.967 Å), and is 8.2 Å thick, with its lowest 50% of atoms held and Si outermost. In rev-vdW-DF2 it had the lowest surface energy of 37 endings of 9 low-index faces that aren't polar, each in its smallest cell, at chemical potentials midway between those of the film's equilibria with its two neighbouring solids. In rev-vdW-DF2's tests of this slab with Cl, CO and an adatom, a finer k-mesh than the energies' moved an energy of adsorption by up to 0.02 eV (1.4%), and more held layers by 0.11 eV (9.7%), where the percentages are of those energies' mean size.", "method": "Plane-wave PAW DFT in our DFT code. rev-vdW-DF2 made the structures and vibrations, from starts that learned potentials proposed, and r²SCAN+rVV10, optB88-vdW and RPBE are single points on those structures. optB88-vdW is close kin to rev-vdW-DF2, so their agreement shows little, and RPBE has no dispersion, so it binds large fragments too weakly. A star marks what is adsorbed. Each fragment is alone in its cell on a clean face, where a film that grows is crowded and rough. Energies are electronic, with no zero-point energy unless they say so. The slab is Pt48Si48, with its lowest 48 atoms held, in a cell of 1.58 nm² by 25 Å, with a dipole correction. Its k-mesh is 2×2 shifted for structures and 2×2 shifted for energies, which are extrapolated from a Gaussian smearing of 0.2 eV. Each energy had a search for lower electronic states. rev-vdW-DF2's also tested for a magnet, and the other methods have spin only where it found one. Wavenumbers are with the slab held still, so by the reduced mass the stretch of a bond to one of its atoms is too low, by up to about half where that atom is much the lighter. Reactants and products are each at their lowest found, and apart, from runs that aren't among those timed here. For a metal complex that any cycle doses, a whole silane, H2, O2, O3 and N2O, that is only among the forms in which it lands from the gas. Free molecules and solids were relaxed in rev-vdW-DF2 too, in cells and meshes of their own, and each method has one cutoff for them and the slab. Atoms count as bonded within 1.22 times the sum of their covalent radii plus 0.1 Å, and hollows of different stacking aren't told apart.", "search": "The learned potential PET-MAD began 18 scans and 40 guesses with the bonds half made, and refined the lowest, which it also tried at 24 other places. Another learned potential climbed from 32 copies of the lowest tops. DFT tried 2 of the lowest paths, and a lower one may exist. Moves between sites and conformers are taken to be faster than the step. One calculator jumped between all these structures, which is the likely cause of any warning on its trajectory's energy.", "known_errors": ["Against 15 barriers of small molecules on Ru, Rh, Ir and NiAl, derived from measurements (three are those of functionals that match molecular beams, one of them RPBE), the mean absolute error was 0.41 eV (46% of the mean size) in rev-vdW-DF2, 0.50 (55%) in r²SCAN+rVV10, 0.35 (39%) in optB88-vdW and 0.16 (18%) in RPBE. On average rev-vdW-DF2 put the 7 from the gas 0.56 eV (77%) too low, the 5 splittings on the surface 0.29 eV (31%) too low and the 3 recombinations 0.28 eV (22%) too high. In rev-vdW-DF2, 29 differences between them of over 0.2 eV (0.87 on average) were 58% off, and 86% had the right sign. So rev-vdW-DF2 missed our pass mark (0.2 eV and 25%, with differences under 50% off and 85% right in sign). RPBE met it. Trends between faces are barely tested. No measured case had a halogen, a precursor or a large ligand, or was on Mo or a silicide.", "A random 162 steps were searched again on PET-MAD alone, about three times as hard and from another seed. In rev-vdW-DF2 its top was over 0.1 eV lower (about 14% of a typical barrier) in 24, and that much higher in 11. Only 10 of the lower ones were converged saddles that lead to the products, and those were at most 0.5 eV lower.", "As a test of the program alone, VASP made r²SCAN+rVV10 single points on the same structures for 1099 steps of smaller fragments without spin. Its barriers differed from our DFT code's by a mean 0.004 eV (0.6% of their mean size), and by at most 0.03."], "outcome": "The top is a saddle that was converged on DFT's forces, with a negative curvature along its mode. DFT relaxations from its two sides gave the structures before and after it. Those could stop at 0.05 eV/Å, so either may be a shelf and no true minimum.", "top_above_the_reactants_eV": {"rev-vdW-DF2": 0.34, "r²SCAN+rVV10": 0.35, "optB88-vdW": 0.46, "RPBE": 0.63, "range": "0.29 eV, 65% of their mean size (0.12 eV without RPBE)"}, "top_above_the_free_molecule_eV": {"rev-vdW-DF2": -1.37, "r²SCAN+rVV10": -1.68, "optB88-vdW": -1.26, "RPBE": -0.17, "range": "1.51 eV, 135% of their mean size (0.42 eV without RPBE)", "signs": "agree"}, "reaction_energy_eV": {"rev-vdW-DF2": -0.97, "r²SCAN+rVV10": -1.13, "optB88-vdW": -0.87, "RPBE": -0.78, "range": "0.35 eV, 37% of their mean size (0.26 eV without RPBE)", "signs": "agree"}, "rates": {"about": "By transition-state theory, at kT/h over the highest in free energy of the top and the two sides, with no tunnelling, diffusion or count of equivalent paths. Where two fragments meet, a constant is per site, and is to be multiplied by both coverages. The adsorbate's atoms vibrate harmonically on a rigid slab, with imaginary modes and those under 50 cm⁻¹ raised to that, which understates the entropy of what is loosely bound.", "°C": [200, 300, 400], "forward": {"rev-vdW-DF2_zero_point_change_to_the_top_eV": -0.03, "rev-vdW-DF2_prefactor_over_the_top_at_300_°C_per_s": "2.6e+11", "log10_rate_constant_per_s": {"rev-vdW-DF2": [8.2, 8.7, 9.1], "r²SCAN+rVV10": [8.0, 8.6, 9.0], "optB88-vdW": [6.9, 7.7, 8.2], "RPBE": [5.0, 6.1, 6.9], "range": [3.2, 2.6, 2.2], "range_without_RPBE": [1.3, 1.0, 0.9]}}, "backward": {"rev-vdW-DF2_zero_point_change_to_the_top_eV": -0.03, "rev-vdW-DF2_prefactor_over_the_top_at_300_°C_per_s": "4.2e+12", "log10_rate_constant_per_s": {"rev-vdW-DF2": [-1.1, 1.3, 3.0], "r²SCAN+rVV10": [-2.9, -0.2, 1.7], "optB88-vdW": [-1.3, 1.2, 2.9], "RPBE": [-2.2, 0.4, 2.2], "range": [1.8, 1.5, 1.3], "range_without_RPBE": [1.8, 1.5, 1.3]}}, "from_the_gas": {"about": "Of an ideal gas that is trapped at every collision, and then either leaves or takes this step, on 15 sites a nm².", "collisions_per_site_and_s_at_10_Pa": [9500.0, 8600.0, 8000.0], "log10_chance_per_collision": {"rev-vdW-DF2": [0.0, 0.0, 0.0], "r²SCAN+rVV10": [0.0, 0.0, 0.0], "optB88-vdW": [0.0, 0.0, 0.0], "RPBE": [-5.4, -5.7, -5.8], "range": [5.4, 5.7, 5.8], "range_without_RPBE": [0.0, 0.0, 0.0]}}}, "in_rev-vdW-DF2": {"apart": {"SiH3CH2CHCH2*": "C to 1 Si (×2)", "SiH2CH2CHCH2*": "C to 1 Si (×2); Si to 1 Pt", "H*": "H to 1 Si"}, "along_the_path": {"before": {"eV_against_the_top_on_the_structures_mesh": -0.24, "parting_Si9–H11_Å": 1.5, "bonded": "C to 1 Si (×2)"}, "top": {"eV_against_the_top_on_the_structures_mesh": 0.0, "parting_Si9–H11_Å": 1.92, "bonded": "C to 1 Si (×2); Si to 1 Pt; H to 1 Pt"}, "after": {"eV_against_the_top_on_the_structures_mesh": -0.12, "parting_Si9–H11_Å": 2.73, "bonded": "C to 1 Si (×2); Si to 1 Pt; H to 2 Pt"}}, "at_the_top": {"bonds_to_the_slab_Å": {"C1–Si(s)": [1.94], "C4–Si(s)": [1.95], "Si9–Pt(s)": [2.54], "H11–Pt(s)": [1.64]}, "own_bonds_Å": {"C1–C4": 1.57, "C4–C6": 1.54, "C6–Si9": 1.91, "Si9–H10": 1.5, "Si9–H12": 1.5}, "bader_charge_e": -0.88, "bader_charges_e": {"C1": -0.62, "C4": -0.56, "C6": -0.65, "Si9": 2.33}, "work_function_eV": {"clean": 5.07, "with_it": 4.62}, "d_band_centre_of_the_bonded_atoms_when_clean_eV": -3.52, "largest_move_of_a_slab_atom_Å": 0.32, "wavenumbers_cm-1": "58 107 158 192 226 293 394 410 428 475 545 577 634 672 687 763 798 859 881 995 1040 1087 1101 1177 1186 1257 1378 1389 1885 2105 2126 2885 2901 2929 2943 2986", "structure_Å": "C1 0.00 0.00 1.71; H2 0.86 -0.59 2.07; H3 -0.13 0.85 2.41; C4 -1.30 -0.89 1.72; H5 -1.08 -1.78 2.34; C6 -2.51 -0.18 2.34; H7 -3.36 -0.88 2.41; H8 -2.27 0.11 3.38; Si9 -3.18 1.45 1.60; H10 -2.06 2.43 1.46; H11 -4.50 0.44 0.64; H12 -4.15 1.96 2.62; Si(s) 0.48 0.69 -0.04; Si(s) -1.67 -1.62 -0.05; Pt(s) -4.36 1.46 -0.65"}}, "notes": ["SiH3CH2CHCH2* is taken as it lands from the gas, with no full bond from its Si to the slab. A form with one may be much lower, and may be the one in which it lands on another face."], "doubts": ["Some of these results are doubtful; see the notes after them."], "notes_on_the_results": {"doubts": ["On a rigid slab the saddle has no imaginary mode, so its lowest one is left out of the rates."]}, "run_times": ["a search for a fragment's poses with the learned potential PET-MAD (108 atoms): 783 s on 16 vCPUs (AMD EPYC).", "a search for a step's saddles with the learned potential PET-MAD (108 atoms): 731 s on 16 vCPUs (AMD EPYC).", "rev-vdW-DF2 search for a saddle and its ends in our DFT code, with the learned potential PET-MAD choosing the steps (108 atoms): 726 s on 16 vCPUs (AMD EPYC).", "rev-vdW-DF2 relaxation of a slab in our DFT code (96 atoms): 43 s on 16 vCPUs (AMD EPYC).", "rev-vdW-DF2 single point on a slab in our DFT code, with a search for lower electronic states, 3 runs (96 to 108 atoms): 25 to 380 s each on 16 vCPUs (AMD EPYC).", "r²SCAN+rVV10 single point on a slab in our DFT code, with a search for lower electronic states, 2 runs (96 to 108 atoms): 137 to 312 s each on 16 vCPUs (AMD EPYC).", "optB88-vdW single point on a slab in our DFT code, with a search for lower electronic states, 2 runs (96 to 108 atoms): 42 to 57 s each on 16 vCPUs (AMD EPYC, Intel Xeon).", "RPBE single point on a slab in our DFT code, with a search for lower electronic states, 2 runs (96 to 108 atoms): 25 to 101 s each on 16 vCPUs (AMD EPYC, Intel Xeon).", "searches for saddles and their ends with a learned potential, and not DFT (108 atoms): 17 s on one shared H100.", "rev-vdW-DF2 force constants of an adsorbate by finite differences in our DFT code, 2 runs (108 atoms): 780 to 1,395 s each on 16 vCPUs (AMD EPYC, Intel Xeon)."]}